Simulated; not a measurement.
{"formula": "Y4C5", "space_group": "Pbam", "property": "a calculation that gave no result", "of": {"calculation": "a search for hops in a learned potential", "settings": {"ion": "Y", "by": "interstitial"}}, "method": {"name": "a search for hops in a learned potential, for the crystal as relaxed in r²SCAN", "program": "UPET 0.3.1, and the DFT code"}, "structure": {"cell": {"a": 6.592, "b": 11.963, "c": 3.673}, "sites": [["Y", "4g", 0.1067, 0.1957, 0], ["Y", "4h", 0.2434, 0.9574, 0.5], ["C", "2a", 0, 0, 0], ["C", "4h", 0.0992, 0.656, 0.5], ["C", "4h", 0.1387, 0.7645, 0.5]], "relaxed_in": "r²SCAN", "starting_structure": "a calculated one from the Materials Project"}, "ground_state": {"method": "r²SCAN", "program": "dft", "energy_above_hull_meV_per_atom": 0, "magnetic_order": "none"}, "notes_on_the_results": {"notes": ["No barrier is given for interstitial Y, since the search in the learned potential failed to reach the saddle of a hop that may decide the barrier, and a second search, in PET-OMat, gave no sound path either. So DFT had no sound path to calculate. The search ran in the learned potential PET-MAD, in a supercell of 72 atoms that repeats every 9.9 Å, with the crystal's lattice held. The interstitial and its saddles were then relaxed again in a cell of 288 atoms (17.8 Å), whose energies are given. The interstitial is at (0.00, 0.50, 0.00), with 4 C at 2.46 to 2.49 Å and 4 Y at 2.79 Å. Energies are counted from the interstitial's lowest form. The lowest hops are one in which 2 atoms move together, by 2.55 and 2.55 Å, with its saddle at 1.47 eV; one in which 2 atoms move together, by 3.70 and 3.48 Å, at 1.62 eV. Of 8 candidate hops, 4 were followed to a saddle, and 2 of those proved to be several hops in a row. As the potential relaxes them, without DFT, the hops that it followed to a saddle cross the crystal along c at 1.47 eV, which is at best an upper limit. That figure doesn't count as a value. Halfway along, and roughly relaxed by the potential in the smaller cell, one hop whose saddle wasn't reached lies at 0.34 eV. The search broke down there, so that is no result. Its band had its highest image at 8.52 eV when given up, which is no result either. The search was then repeated with PET-OMat as the potential. As the potential relaxes them, without DFT, the hops that it followed to a saddle cross the crystal in the ab plane at 1.22 eV, which is at best an upper limit. That figure doesn't count as a value. Halfway along, and roughly relaxed by the potential in the smaller cell, one hop whose saddle wasn't reached lies at 0.43 eV. The search broke down there, so that is no result. Its band had its highest image at 20.27 eV when given up, which is no result either. Every barrier, place, length and energy here, but the perfect crystal's, comes from structures that the learned potential relaxed and DFT didn't. Fixed settings of the search for hops, unless a run says otherwise: BFGS relaxes the defect's forms to 0.015 eV/Å or for 150 steps, whichever comes first. A band starts with 5 to 9 images between its ends, and has springs of 1 eV/Å² and the improved tangent. FIRE moves it to 0.3 eV/Å or for 25 steps, and then, with its top image climbing and looser limits for the others, to 0.04 eV/Å or for 80 steps. A band that passes a resting place is split there. A top image that hasn't settled is then moved on its own, by BFGS. A hop is given up if its ends relax to other places, if over 0.12 eV/Å is left on its top image, or if an atom jumps over 2.2 Å between images. In a larger cell BFGS relaxes each form and saddle to 0.01 eV/Å or for 110 steps, with a saddle kept from moving along its band. Any band still running 120 minutes into the search is stopped, and so is any relaxation at 180 minutes. Within one search, any second potential only recalculates the energies, with no atom moved, and its figures aren't given here."]}, "run_times": {"this_calculation": ["The learned potential PET-MAD, relaxations and nudged elastic bands for an interstitial's hops (73 atoms, at least 4 paths, minima and saddles relaxed again with 289 atoms): 79 min on 16 vCPUs (Intel Xeon).", "The learned potential PET-OMat, relaxations and nudged elastic bands for an interstitial's hops (73 atoms, at least 4 paths, minima and saddles relaxed again with 289 atoms): 41 min on 16 vCPUs (AMD EPYC).", "Together these used 32 vCPU-hours."]}}